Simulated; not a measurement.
{"formula": "Ca2Ga2O5", "space_group": "Ima2", "property": "Seebeck coefficient against doping and temperature", "of": {"carriers": "holes"}, "method": {"name": "Boltzmann equation at a constant relaxation time, on r²SCAN's bands with spin–orbit coupling", "program": "The DFT code and BoltzTraP2 26.3.1", "known_error": "In our only tests with gaps over 1 eV in r²SCAN, on three oxides and TiCoSb, whose gaps reach 2.2 eV, it fell short of all 14 measured coefficients, typically by a third."}, "notes": ["BoltzTraP2 interpolated the bands from 275 k-points that symmetry leaves distinct, and misses further points near the edges by about 1 meV.", "Each mass is that of one parabolic band with as many holes and the same conductivity or Seebeck coefficient.", "While one sign of carrier conducts, the coefficient depends on how the relaxation time changes with energy, and not on its length. The second set of values has scattering in proportion to the density of states, which in doped crystals missed measurements by more, nearly always falling short, and sometimes had the wrong sign.", "The highest power factor is sought among the dopings of 10¹⁷ to 10²¹ per cm³ that give the coefficient the carriers' own sign, and leave the Fermi level within 0.5 eV of the gap.", "Doping only moves the Fermi level in the static crystal's bands, which is crude at 10²¹ per cm³. Phonon drag and polarons are left out, and whether the crystal can be so doped or so heated isn't calculated.", "The remaining notes are on the crystal's structure and ground state.", "The gap in r²SCAN is typically 20 to 30% too narrow, by our tests."], "caution": "Some of these results are doubtful; see the notes after them.", "structure": {"cell": {"a": 14.581, "b": 5.57, "c": 5.351}, "sites": [["Ca", "8c", 0.1071, 0.0276, 0], ["Ga", "4a", 0, 0, 0.4884], ["Ga", "4b", 0.25, 0.5706, 0.0354], ["O", "4b", 0.25, 0.6238, 0.3855], ["O", "8c", 0.0142, 0.7458, 0.2401], ["O", "8c", 0.1411, 0.0702, 0.4581]], "relaxed_in": "r²SCAN", "starting_structure": "a calculated one from the Materials Project"}, "values": {"net_doping_per_cm3": [1e+18, 1e+19, 1e+20, 1e+21], "seebeck_coefficient_microvolt_per_K": {"300 K": [607, 409, 211, 45], "600 K": [668, 470, 272, 85], "900 K": [703, 505, 307, 115]}, "seebeck_coefficient_with_scattering_by_density_of_states_microvolt_per_K": {"300 K": [598, 400, 203, 37], "600 K": [656, 458, 260, 69], "900 K": [687, 488, 290, 91]}, "seebeck_coefficient_by_axis_microvolt_per_K": {"a": {"300 K": [668, 472, 293, 183], "600 K": [903, 715, 519, 289], "900 K": [1029, 838, 637, 405]}, "b": {"300 K": [603, 405, 207, 41], "600 K": [662, 464, 266, 79], "900 K": [701, 503, 305, 120]}, "c": {"300 K": [608, 409, 212, 46], "600 K": [669, 470, 272, 85], "900 K": [704, 505, 307, 114]}}, "conductivity_over_relaxation_time_1e18_per_ohm_m_s": {"300 K": [0.027, 0.27, 2.6, 24], "600 K": [0.025, 0.25, 2.5, 23], "900 K": [0.024, 0.24, 2.4, 21]}, "conductivity_over_relaxation_time_by_axis_1e18_per_ohm_m_s": {"a": {"300 K": [1.2e-06, 1.2e-05, 0.00013, 0.0051], "600 K": [4.1e-06, 4.2e-05, 0.00046, 0.014], "900 K": [1.5e-05, 0.00015, 0.0016, 0.034]}, "b": {"300 K": [0.0093, 0.093, 0.91, 7.7], "600 K": [0.0085, 0.085, 0.84, 7.2], "900 K": [0.0078, 0.078, 0.77, 6.8]}, "c": {"300 K": [0.071, 0.71, 7.0, 64], "600 K": [0.067, 0.67, 6.7, 61], "900 K": [0.063, 0.63, 6.3, 57]}}, "fermi_level_below_the_valence_band_top_eV": {"300 K": [-0.13, -0.07, 0.0, 0.15], "600 K": [-0.3, -0.18, -0.05, 0.15], "900 K": [-0.48, -0.3, -0.12, 0.13]}, "conductivity_mass_in_electron_masses": {"300 K": [1.1, 1.1, 1.1, 1.2], "600 K": [1.1, 1.1, 1.1, 1.2], "900 K": [1.2, 1.2, 1.2, 1.3]}, "seebeck_mass_in_electron_masses": {"300 K": [2.4, 2.4, 2.3, 1.5], "600 K": [1.9, 1.9, 1.9, 1.5], "900 K": [1.7, 1.7, 1.7, 1.4]}, "highest_power_factor_over_relaxation_time_1e10_W_per_m_K2_s": {"300 K": 12, "600 K": 24, "900 K": 33}, "doping_at_that_power_factor_per_cm3": {"300 K": 2e+20, "600 K": 3e+20, "900 K": 5e+20}, "seebeck_coefficient_at_that_power_factor_microvolt_per_K": {"300 K": 169, "600 K": 171, "900 K": 176}, "gap_of_these_bands_eV": 3.0}, "ground_state": {"method": "r²SCAN", "program": "dft", "energy_above_hull_meV_per_atom": 9, "magnetic_order": "none"}, "notes_on_the_results": {"notes": ["The bands have a gap of 3.00 eV, against a gap of 3.00 eV without spin–orbit coupling.", "Within 0.3 eV of their top, the valence bands have maxima at Γ (one valley).", "The values without an axis are for grains of all orientations side by side. It can conduct under 5% as well along a as it does at best, so the coefficient there is of little use."]}, "run_times": {"this_property": ["r²SCAN+SOC single point with band energies, 3 runs (18 atoms, 48 k-points): from 63 s (bands at 40 k-points) to 2.2 min (bands at 156 k-points) on 16 vCPUs (AMD EPYC), summing to 5.0 min.", "BoltzTraP2, band interpolation and Boltzmann transport (18 atoms, 18 bands, 275 irreducible k-points): 7 s on 4 vCPUs (AMD EPYC).", "BoltzTraP2, band interpolation and search for valleys (18 atoms, 18 bands, 275 irreducible k-points): 3 s on 4 vCPUs (AMD EPYC).", "Together these used 80 vCPU-minutes."]}}